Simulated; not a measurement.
{"formula": "Tl2NpTa3O12", "space_group": "R-3m", "property": "effective masses", "method": {"name": "r²SCAN without spin–orbit coupling or phonons, as the bare bands' conductivity masses, averaged over each edge's carriers at 300 K", "program": "The DFT code and BoltzTraP2 26.3.1"}, "notes": ["A carrier's mass is the harmonic mean over directions.", "The distance to the next band is the least at one k-point, among the states within 0.1 eV of the edge.", "A density-of-states mass gives the effective density of states at 300 K, and can lie under the conductivity mass where a band isn't parabolic.", "Values are capped at 50 mₑ. A heavier mass is only rough, and the interpolation's noise can make it far too light.", "In reality an actinide's 5f bands are much changed by spin–orbit coupling and by correlation, which are left out, so the figures for any edge that is made of them are only a rough guide.", "Coordinates of k are in the reciprocal axes of the conventional cell.", "The remaining notes are on the crystal's structure and ground state.", "Where empty 5f levels set the gap, that in r²SCAN can be far narrower than a hybrid functional's, and we haven't tested it against measurement.", "With spin–orbit coupling a gap in r²SCAN is usually too narrow, so it needn't be nearer the real one than the gap without."], "caution": "Some of these results are doubtful; see the notes after them.", "values": {"electron_mass_mₑ": "over 50", "electron_masses_by_direction_mₑ": {"in the ab plane": "over 50", "along c": "over 50"}, "electron_density_of_states_mass_mₑ": 36, "effective_density_of_conduction_states_at_300_K_per_cm3": 5.5e+21, "conduction_bottom_at": "zone-boundary point k = (0.5, 0, 0.5)", "distance_to_the_next_conduction_band_eV": 0.53, "hole_mass_mₑ": 2.1, "hole_masses_by_direction_mₑ": {"in the ab plane": 3.5, "along c": 1.2}, "hole_density_of_states_mass_mₑ": 3.9, "effective_density_of_valence_states_at_300_K_per_cm3": 1.9e+20, "valence_top_at": "near k = (0.11, 0.03, 1.5)", "distance_to_the_next_valence_band_eV": 0.27}, "structure": {"cell": {"a": 7.379, "c": 18.807}, "sites": [["Tl", "6c", 0, 0, 0.4054], ["Np", "3a", 0, 0, 0], ["Ta", "9d", 0.5, 0, 0.5], ["O", "18h", 0.1267, 0.8733, 0.1853], ["O", "18h", 0.1266, 0.8734, 0.937]], "relaxed_in": "r²SCAN", "starting_structure": "a calculated one from the Alexandria database"}, "ground_state": {"method": "r²SCAN", "program": "dft", "energy_above_hull_meV_per_atom": 70, "magnetic_order": "none"}, "notes_on_the_results": {"notes": ["The conduction band comes within 0.02 eV of its bottom at a point near k = (0.11, 0.03, 1.5) too.", "Electrons, whose edge lies at the zone-boundary point k = (0.5, 0, 0.5): 550 mₑ in the ab plane and 2300 along c, with a harmonic mean of 740. Their band comes within 0.02 eV of that edge at a point near k = (0.11, 0.03, 1.5), where the gap counts as direct. Their density-of-states mass, with all bands and valleys, is 36.4 mₑ. At the edge's own wavevector, the next band lies 0.85 eV higher. Among the states within 0.1 eV of the edge, that vertical distance falls to about 0.53 eV.", "The gap of these bands, 0.90 eV, is well under HSE06's with spin–orbit coupling, 2.17, so their edges may be other states than the real ones, or have other shapes."], "on_the_method": {"known_error": "We have no test on bands as narrow as its electrons', whose masses depend strongly on the functional, and whose real carriers often hop as small polarons."}}, "run_times": {"this_property": ["r²SCAN single point with band energies, 5 runs (18 atoms, 108 k-points): from 11 s (bands at 32 k-points) to 36 s (bands at 320 k-points) on 16 vCPUs, summing to 1.7 min.", "r²SCAN single point with band energies (18 atoms, 108 k-points, bands at 1 k-point): 28 s on 4 vCPUs (Intel Xeon).", "BoltzTraP2, band interpolation and Boltzmann transport (18 atoms, 4 bands, 301 irreducible k-points): 5 s on 4 vCPUs (AMD EPYC).", "Together these used 30 vCPU-minutes."]}}